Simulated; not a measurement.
{"formula": "Ca4SiN4", "space_group": "P2_1/c", "property": "point defect", "of": {"defect": "La on Ca's site", "site": ["Ca", "4e", 0.0459, 0.0805, 0.3787]}, "method": {"name": "HSE06 supercell at one k-point, with the atoms held where r²SCAN left them after a search in PBEsol, and corrected for its size", "program": "VASP 6.6.1, with our DFT code for the band gap and the permittivities, and pydefect 0.10.1 for the correction"}, "notes": ["Only the nearest neighbours are listed, so longer bonds may be left out.", "The remaining notes are on the crystal's structure and ground state.", "The gap in r²SCAN is typically 20 to 30% too narrow, by our tests."], "caution": "Some of these results are doubtful; see the notes after them.", "values": {"host_band_gap_eV": 2.46, "stable_charges": [1, 0], "transition_levels": [{"charges": "+1/0", "above_valence_band_eV": 2.43, "below_conduction_band_eV": 0.03, "kind": "shallow donor"}]}, "structure": {"cell": {"a": 9.138, "b": 5.958, "c": 10.952, "beta": 116.29}, "sites": [["Ca", "4e", 0.0459, 0.0805, 0.3787], ["Ca", "4e", 0.149, 0.0776, 0.154], ["Ca", "4e", 0.3548, 0.6514, 0.2317], ["Ca", "4e", 0.4194, 0.244, 0.4563], ["Si", "4e", 0.233, 0.6464, 0.4516], ["N", "4e", 0.0941, 0.7458, 0.5114], ["N", "4e", 0.1626, 0.0684, 0.8256], ["N", "4e", 0.3001, 0.621, 0.8885], ["N", "4e", 0.3984, 0.5306, 0.6047]], "relaxed_in": "r²SCAN", "starting_structure": "a measured one from the Crystallography Open Database"}, "ground_state": {"method": "r²SCAN", "program": "our DFT code", "energy_above_hull_meV_per_atom": 0, "magnetic_order": "none"}, "notes_on_the_results": {"notes": ["Charges from +1 to −1 were calculated, in a supercell of 72 atoms whose images lie 10.9 Å apart. There, at one mean-value k-point, away from Γ, VASP relaxed twelve defect structures with PBEsol, and then, with r²SCAN, the best at each charge that the defect held. A relaxation stops, often at its first step in the second functional, once it is predicted to gain under 4 meV more in the first or 8 meV in the second, and that gain is counted. One that runs out of steps may have up to 50 meV left. The size correction (after Kumagai and Oba) uses a static permittivity of 13.2 to 17.7 by axis. Of three sites it is on the one that is lowest at a charge of +1, by 0.09 and 0.41 eV in PBEsol. Its other charges were started only there, and on another site its levels may differ. Of the four sites that Ca has, only three were calculated.", "VASP then ran HSE06 on two of the defect's structures and on the perfect cell, with the atoms held. Those are the states that were stable in r²SCAN or might become so, with any other spin that lay lowest in PBEsol but that neither of the two could hold, and the hybrid hasn't tested any other charge. The valence-band top is the perfect cell's highest level, moved by r²SCAN's step from its k-point to the true top, and the gap of 2.5 eV is HSE06's by our DFT code.", "As the Fermi level rises through the gap, the defect's charge goes from +1 to 0. (+1/0) is shallow: no deeper state of its electron was found, and a hydrogen-like model with a calculated band mass of 0.53 free-electron masses binds it by roughly 0.033 eV. No negative state was found to be stable in the gap.", "Counting from the valence-band top, the study from r²SCAN's energies, in the same gap, has (+1/0) shallow, about 0.033 eV from the conduction-band bottom by a hydrogen-like model.", "At a charge of +1, it has 5 N at 2.37 to 2.63 Å, where Ca had 5 N at 2.35 to 2.57 Å.", "In HSE06 some of the charge is in a band at a charge of 0, so that state is left out.", "Where La has a partly filled d or f shell, its levels are less sure, since its structures and spins come from semilocal functionals, and a hybrid too can misplace such a shell. At a charge of −1 the extra electrons spread widely from each of the search's usual starting structures that settled in PBEsol, whose conduction band lies too low. So four distorted starting structures were relaxed again at a k-point where that band lies 0.34 eV higher. None gave a settled structure with those electrons localised in the gap. A DX centre isn't ruled out.", "These further numbers aren't settled. A state at a charge of 0 isn't counted, since some of the charge is in a band. If it is counted, then by HSE06's own states, at +1 and 0, (+1/0) lies 0.04 eV below the conduction-band bottom. The energy of so spread an electron depends on the cell. At its one k-point, the perfect crystal's lowest empty level lies 0.32 eV above the conduction-band bottom, and the electron gains up to 0.12 eV by exchange with itself.", "A shallow level's depth isn't the hybrid's own, since the model takes its mass and permittivity from the study in r²SCAN. HSE06 often makes so wide a gap too narrow, by a few tenths of an eV or, in the widest, by over 2 eV, so levels may lie further from one edge or both than is given, and one just inside the true gap may be missed.", "The remaining notes are on the crystal's structure and ground state.", "Learned potentials relaxed some other structures of this formula and put them higher, and DFT didn't calculate them, so one may still be lower."], "on_the_method": {"known_error": "Twenty donors' levels were 0.13 eV from measured ones on average, but the eight deeper than 0.1 eV were 0.3 off and the worst 1.2."}}, "run_times": {"this_property": ["Our DFT code, r²SCAN single point (36 atoms, 24 k-points): 13 s on 4 vCPUs (Intel Xeon 6975P-C).", "Our DFT code, HSE06 single point (36 atoms, 24 k-points): 2.1 min on 32 vCPUs (AMD EPYC).", "Our DFT code, r²SCAN single point with band energies (36 atoms, 50 k-points, bands at 4 k-points): 9 s on 16 vCPUs (AMD EPYC).", "Our DFT code, r²SCAN DFPT Γ-point phonons, permittivity and Born charges with their ground state (36 atoms, 36 k-points, further k-points of its own for the field's response): 1.9 min on 16 vCPUs (AMD EPYC).", "pydefect, finite-size charge corrections, 12 runs: 2 to 3 s each on 4 vCPUs, summing to 25 s.", "Its runs, timed or not, include those on the perfect crystal, and the semilocal search for the defect's structures."]}}